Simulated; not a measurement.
{"formula": "Fe3C", "space_group": "Pnma", "property": "the elastic constants, and the bulk, shear and Young's moduli", "method": {"name": "small strains, starting from the crystal as relaxed in BEEF-vdW", "program": "VASP 6.6.1", "run_in": "BEEF-vdW", "as_run": ["VASP strained the relaxed crystal, in BEEF-vdW."], "in_general": "The cell is strained slightly along each independent direction, its atoms are relaxed, and the elastic constants are read from the stresses, in the ground state's own method and magnetic order. The moduli are Hill's means for a dense polycrystal at 0 K. They say how a perfect crystal gives at first, and nothing of when it yields or breaks. Our DFT code, VASP or ABINIT gives the forces and stresses, and our own scripts fit the constants to them. Outside our DFT code they also relax the atoms, and they correct VASP's stress for its cutoff."}, "notes": ["VASP strained the relaxed crystal, in BEEF-vdW."], "values": {"bulk_modulus_in_GPa": null, "shear_modulus_in_GPa": null, "Young's_modulus_in_GPa": null}, "structure": {"cell": {"a": 5.082, "b": 6.721, "c": 4.512}, "sites": [["Fe", "4c", 0.0359, 0.25, 0.1627], ["Fe", "8d", 0.1749, 0.0668, 0.669], ["C", "4c", 0.3758, 0.25, 0.9392]], "relaxed_in": "BEEF-vdW", "starting_structure": "a measured one from the Crystallography Open Database"}, "notes_on_the_results": {"notes": ["Stiffness: no result. A strained cell's calculation didn't finish."]}, "run_times": {"this_calculation": ["The learned potential PET-OMat, finite-difference Hessian to precondition DFT's relaxation, 5 runs (16 atoms): 9 to 10 s each on 4 vCPUs (AMD EPYC), summing to 47 s.", "VASP, BEEF-vdW relaxation in a fixed cell for the elastic constants, 4 runs (16 atoms, 1,404 k-points, spin-polarised): from 2.4 h (3 steps) to 4.9 h (4 steps) on 32 vCPUs (AMD EPYC), summing to 15 h.", "VASP, BEEF-vdW relaxation in a fixed cell for the elastic constants, unfinished (16 atoms, 1,404 k-points, spin-polarised): 10 h on 32 vCPUs (AMD EPYC).", "Together these used 790 vCPU-hours."]}}